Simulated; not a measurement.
{"formula": "SrPd12P6", "space_group": "R-3m", "property": "electric field gradients and quadrupole couplings", "method": {"name": "r²SCAN", "program": "dft", "known_error": "In our tests on 74 crystals, 83 quadrupole couplings of various elements lay typically 10% from the measured ones, and within 25% four times in five, though small ones can be far off."}, "notes": ["The gradients are for atoms at rest. Vzz is the tensor's principal value of largest size. A coupling is the size of eQVzz/h, for the isotope's tabulated quadrupole moment Q (Stone, IAEA, INDC(NDS)-0833, 2021). A site's number counts its element's sites in the structure's order."], "caution": "Some of these results are doubtful; see the notes after them.", "structure": {"cell": {"a": 10.976, "c": 8.907}, "sites": [["Sr", "3a", 0, 0, 0], ["Pd", "18g", 0.3723, 0, 0.5], ["Pd", "18h", 0.091, 0.909, 0.3641], ["P", "18h", 0.1441, 0.8559, 0.6225]], "relaxed_in": "r²SCAN", "starting_structure": "a calculated one from the Alexandria database"}, "values": {"sites": {"Sr": {"Vzz_1e21_V_per_m2": -1.4, "asymmetry": 0.0, "Vzz_axis": "along c", "isotope": "87Sr", "quadrupole_coupling_size_MHz": 10.3, "highest_NQR_line_MHz": 1.72}, "Pd1": {"Vzz_1e21_V_per_m2": null}, "Pd2": {"Vzz_1e21_V_per_m2": null}, "P": {"Vzz_1e21_V_per_m2": -1.5, "asymmetry": 0.62}}}, "ground_state": {"method": "r²SCAN", "program": "dft", "energy_above_hull_meV_per_atom": 73, "magnetic_order": "none"}, "notes_on_the_results": {"notes": ["In 10²¹ V/m², Vzz comes out as +3.82 (asymmetry 0.95) at Pd1 and −3.98 (asymmetry 0.13) at Pd2. That isn't given as a value, since it's what is left of large parts that cancel, on which our codes have disagreed.", "At P, a coarser mesh of k-points may change the gradient by up to a quarter, or by 0.04 × 10²¹ V/m² where it is small.", "Where the asymmetry is near 1, Vzz's sign and axis say little."]}, "run_times": {"this_property": ["r²SCAN single point with electric field gradients, 2 runs (19 atoms): 14 s (7×7×7 k-mesh) and 23 s (9×9×9 k-mesh) on 16 vCPUs (Intel Xeon)."]}}